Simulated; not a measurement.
{"formula": "BaCa2V2O8", "space_group": "R-3", "property": "dielectric response", "method": {"name": "r²SCAN perturbation theory, at 0 K", "program": "dft", "known_error": "In our tests against measurements, in r²SCAN, electronic permittivities under 5, in transition metals' compounds, were typically 10% off (4 crystals), and static ones under 20 were 4% off (85, mostly measured at room temperature)."}, "notes": ["The indices and the reflectance, at normal incidence, hold well below the gap and above the vibrations, and the polarisability is by Clausius and Mossotti's relation. A single permittivity is a mean over directions, and the single index and the reflectance follow from the mean electronic permittivity. The principal indices are listed lowest first, and the birefringence is their spread.", "Tensors have x along a and y in the plane of a and b, and a Born tensor is that of the atom at its site's listed position, with a row for each direction of the field. An element's sites are numbered in the structure's order.", "The listed frequencies are harmonic, at Γ and transverse, with each degenerate set given once. Stability away from Γ wasn't calculated.", "The remaining notes are on the crystal's structure and ground state.", "In our tests on thirteen oxides of pentavalent V, the gap in r²SCAN was from 13% narrower than the measured one to 30% wider, and more often wider."], "values": {"static_permittivity": 13.0, "electronic_permittivity": 3.69, "ionic_permittivity": 9.27, "refractive_index": 1.92, "principal_refractive_indices": [1.909, 1.925, 1.925], "birefringence": 0.016, "reflectance_below_the_gap": 0.099, "electronic_polarisability_Å3_per_formula_unit": 20.0, "static_permittivity_tensor": [[13.0, 0, 0], [0, 13.0, 0], [0, 0, 12.8]], "electronic_permittivity_tensor": [[3.71, 0, 0], [0, 3.71, 0], [0, 0, 3.64]], "born_charges_e": [{"site": "Ba", "mean": 2.71, "tensor": [[2.88, -0.19, 0], [0.19, 2.88, 0], [0, 0, 2.37]]}, {"site": "Ca", "mean": 2.84, "tensor": [[2.73, 0.12, 0], [-0.12, 2.73, 0], [0, 0, 3.07]]}, {"site": "V", "mean": 3.41, "tensor": [[3.4, 0.02, 0], [-0.02, 3.4, 0], [0, 0, 3.44]]}, {"site": "O1", "mean": -1.65, "tensor": [[-1.02, -0.03, 0], [0.03, -1.02, 0], [0, 0, -2.92]]}, {"site": "O2", "mean": -1.99, "tensor": [[-2.1, -0.96, -0.33], [-0.95, -2.27, -0.49], [-0.34, -0.48, -1.59]]}], "infrared_active_frequencies_cm-1": [87, 158, 182, 194, 235, 286, 360, 363, 401, 770, 808, 870], "permittivity_that_each_adds": [2.31, 1.65, 0.8, 1.56, 1.52, 0.0, 0.07, 0.36, 0.03, 0.71, 0.15, 0.1], "other_optical_frequencies_cm-1": [142, 152, 202, 211, 230, 242, 351, 415, 433, 768, 840, 863], "highest_polar_longitudinal_frequency_cm-1": 936}, "structure": {"cell": {"a": 5.562, "c": 19.838}, "sites": [["Ba", "3a", 0, 0, 0], ["Ca", "6c", 0, 0, 0.199], ["V", "6c", 0, 0, 0.4115], ["O", "6c", 0, 0, 0.3264], ["O", "18f", 0.0096, 0.4191, 0.2269]], "relaxed_in": "r²SCAN", "starting_structure": "a calculated one from the Open Quantum Materials Database"}, "ground_state": {"method": "r²SCAN", "program": "dft", "energy_above_hull_meV_per_atom": 0, "magnetic_order": "none"}, "notes_on_the_results": {"notes": ["Of the 9.27 that the ions add to the mean permittivity, 2.31 comes from the vibration at 87 cm⁻¹ (kinetic energy 62% Ba and 24% O), 1.65 from that at 158 cm⁻¹ (42% Ba, 25% V and 24% O) and 1.56 from that at 194 cm⁻¹ (49% Ca and 46% O). The polar vibrations' mean frequency, weighted by what each adds and taken over inverse squares, is 141 cm⁻¹.", "The lowest optical vibration's kinetic energy is 62% Ba and 24% O, and the highest one's 84% O and 15% V.", "The structure's symmetry forbids piezoelectricity."]}, "run_times": {"this_property": ["r²SCAN DFPT Γ-point phonons, permittivity and Born charges with their ground state (13 atoms, 4×4×4 k-mesh, further k-points of its own for the field's response): 42 s on 16 vCPUs (Intel Xeon)."]}}